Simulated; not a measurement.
{"formula": "BaMg2Al2N4", "space_group": "Cm", "property": "large polarons", "method": {"name": "r²SCAN, by Fröhlich's model and Feynman's solution of it, from the band masses, the Born charges and the vibrations at Γ", "program": "our DFT code", "known_error": "In our tests on six simple semiconductors and halides, the electrons' coupling lay within 20% of the value that follows from measurements in five (listed by Devreese, arXiv:cond-mat/0004497) and was half of it in CuCl (whose measured phonon we took from memory), and holes, edges of d or f bands and compounds of Pb, Bi or Po weren't tested."}, "notes": ["Masses are in electron masses, at the polar phonons' energy from each band edge, and α is the Fröhlich coupling. The model leaves out short-range forces, which can trap a carrier whatever its α.", "Here k is in the reciprocal vectors of the cell that is given.", "The remaining notes are on the crystal's structure and ground state.", "The gap in r²SCAN is typically 20 to 30% too narrow, by our tests."], "caution": "The crystal's structure or ground state is in some doubt; see the notes after the results.", "structure": {"cell": {"a": 11.581, "b": 3.387, "c": 8.254, "beta": 134.47}, "sites": [["Ba", "2a", 0, 0, 0], ["Mg", "2a", 0.1838, 0, 0.8214], ["Mg", "2a", 0.3785, 0, 0.5513], ["Al", "2a", 0.6459, 0, 0.4567], ["Al", "2a", 0.8155, 0, 0.1887], ["N", "2a", 0.2256, 0, 0.6176], ["N", "2a", 0.4151, 0, 0.2161], ["N", "2a", 0.6161, 0, 0.8714], ["N", "2a", 0.7601, 0, 0.357]], "relaxed_in": "r²SCAN", "starting_structure": "a calculated one, made by putting other elements into a structure from the Materials Project or the Crystallography Open Database and relaxing it with the learned potential PET-OMat"}, "values": {"electron_frohlich_coupling": 1.82, "electron_polaron_binding_meV": 116, "electron_polaron_mass_m_e": 1.1, "hole_frohlich_coupling": 2.3, "hole_polaron_binding_meV": 146, "hole_polaron_mass_m_e": 2.2, "mean_longitudinal_polar_phonon_meV": 62}, "ground_state": {"method": "r²SCAN", "program": "our DFT code", "energy_above_hull_meV_per_atom": 6, "magnetic_order": "none"}, "repeats": [{"of": "large polarons", "report": ["Large polarons: repeated with the electronic permittivity and Born charges from finite fields in VASP with r²SCAN, and the bands from VASP, at its own edges.", "ε∞ is 5.15 and ε₀ is 14.4, and 1/ε∞ − 1/ε₀, as a mean over directions, is 0.125. The longitudinal polar modes that screen most lie between 19 and 96 meV. One mean stands for them only roughly.", "Electrons, at the zone-boundary point k = (1, 0, 0): the conductivity mass is 0.67, and α uses ⟨√m⟩² = 0.89. With a mean phonon of 62 meV, α is 1.82 and the length √(ħ/2mω) is 8.3 Å. The polaron is bound by 116 meV, and its mass is 1.1. With the band's anisotropy, the coupling is taken to add to the mass as α = 2.49 would in a round band. By direction and band, the masses run from about 0.28 to 2.5 or more, so one mass stands for them only roughly.", "Holes, at a point near k = (0, 0.19, 0): the conductivity mass is 1.4, and α uses ⟨√m⟩² = 1.4. With a mean phonon of 62 meV, α is 2.30 and the length √(ħ/2mω) is 6.7 Å. The polaron is bound by 146 meV, and its mass is 2.2."]}], "notes_on_the_results": {"notes": ["ε∞ is 5.18 and ε₀ is 14.6, and 1/ε∞ − 1/ε₀, as a mean over directions, is 0.125. The longitudinal polar modes that screen most lie between 19 and 96 meV. One mean stands for them only roughly.", "Electrons, at the zone-boundary point k = (1, 0, 0): the conductivity mass is 0.67, and α uses ⟨√m⟩² = 0.89. Summed over the polar modes, α is 1.82, and with a mean phonon of 62 meV the length √(ħ/2mω) is 8.3 Å. The polaron is bound by 116 meV, and its mass is 1.1. With the band's anisotropy, the coupling is taken to add to the polaron's mass as α = 2.48 would in a round band. By direction and band, the masses run from about 0.28 to 2.5 or more, so one mass stands for them only roughly.", "Holes, at a point near k = (0, 0.19, 0): the conductivity mass is 1.4, and α uses ⟨√m⟩² = 1.4. Summed over the polar modes, α is 2.30, and with a mean phonon of 62 meV the length √(ħ/2mω) is 6.7 Å. The polaron is bound by 146 meV, and its mass is 2.2.", "The remaining notes are on the crystal's structure and ground state.", "The crystal lies 6 meV per atom above another structure of this formula, one from our own calculations in space group P4/m."]}, "run_times": {"this_property": ["Our DFT code, r²SCAN DFPT Γ-point phonons, permittivity and Born charges with their ground state (9 atoms, 144 k-points, further k-points of its own for the field's response): 28 s on 16 vCPUs (AMD EPYC).", "Our DFT code, r²SCAN single point with band energies, 4 runs (9 atoms, 81 k-points): from 7 s (bands at 1 k-point) to 16 s (bands at 197 k-points) on 4 vCPUs (AMD EPYC), summing to 43 s.", "Together these used 10 vCPU-minutes."]}}